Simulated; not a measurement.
{"step": "Mo(N(CH3)2)* → Mo* + N(CH3)2*", "covered_by": "O*, 12 in the cell, or 10.7 a nm²", "face": "Mo(110)", "about": "Part of a network of reactions for the thermal atomic layer deposition of Mo on itself. The slab was cut from the crystal at rev-vdW-DF2's lattice (a = 3.149 Å), and is 6.7 Å thick, with its lowest 50% of atoms held. In rev-vdW-DF2's tests of this slab with Cl, CO and an adatom, a finer k-mesh than the energies' moved an energy of adsorption by up to 0.03 eV (1.5%), a wider cell (where the site was the same) by 0.02 eV (0.8%), and more held layers by 0.02 eV (0.9%), where the percentages are of those energies' mean size. ", "method": "Plane-wave PAW DFT in our DFT code. rev-vdW-DF2 made the structures and vibrations, from starts that learned potentials proposed, and r²SCAN+rVV10, optB88-vdW and RPBE are single points on those structures. optB88-vdW is close kin to rev-vdW-DF2, so their agreement shows little. RPBE has no dispersion, so it binds large fragments too weakly, to the slab and to each other. A star marks what is adsorbed. Energies are electronic, with no zero-point energy unless they say so. PET-MAD ran with D3 dispersion. The slab is Mo64, with its lowest 32 atoms held, in a cell of 1.12 nm² by 25 Å, with a dipole correction. Its k-mesh is 2×2 shifted for structures and 3×3 for energies, which are extrapolated from a Gaussian smearing of 0.2 eV. Each energy had a search for lower electronic states. rev-vdW-DF2's also tested for a magnet, and the other methods have spin only where it found one. In a bond or a structure the slab's atoms are marked (s) and the layer's (l), and z is from the slab's highest atom under the layer alone. Atoms count as bonded within 1.22 times the sum of their covalent radii plus 0.1 Å, and hollows of different stacking aren't told apart. Wavenumbers are with the slab held still, so by the reduced mass the stretch of a bond to one of its atoms is too low, by up to about half where that atom is much the lighter. The layer is held still too, so the stretch of a heavy atom's bond to one of its light atoms can be several times too low. The layer's copies are spectators, and whatever the equation names is added to them. Every structure has that same count, which stay whole on the slab but are arranged anew, and its energy is taken against the layer alone, as its own search arranged it, which needn't be the lowest way. What is added can squeeze the spectators into the rest of a small cell, which can cost more than on a wide face at this coverage. Only a metal atom that is added, bare or in a complex, may bond to spectators, and not if one of its ligands is their like. Any other bond to one counts as another species, and so as another step. Whether such a layer would form, or last at a process's temperature, isn't tested here. Each reactant and product is at its lowest found, in a cell of its own with the whole layer.", "the_layer_alone_in_rev-vdW-DF2": {"copies_by_their_bonds": {"O to 3 Mo": 11, "O to 4 Mo": 1}}, "search": "The learned potential PET-MAD began 18 scans and 40 guesses with the bonds half made, tried tops in 96 further arrangements of the spectators, and refined the lowest. DFT tried 3 of its lowest paths, and a lower one may exist. Moves between sites, of the spectators too, are taken to be faster than the step.", "known_errors": ["Against 15 barriers of small molecules on Ru, Rh, Ir and NiAl, derived from measurements (three are those of functionals that match molecular beams, one of them RPBE), the mean absolute error was 0.41 eV (46% of the mean size) in rev-vdW-DF2, 0.50 (55%) in r²SCAN+rVV10, 0.35 (39%) in optB88-vdW and 0.16 (18%) in RPBE. On average rev-vdW-DF2 put the 7 from the gas 0.56 eV (77%) too low, the 5 splittings on the surface 0.29 eV (31%) too low and the 3 recombinations 0.28 eV (22%) too high. In rev-vdW-DF2, 29 differences between them of over 0.2 eV (0.87 on average) were 58% off, and 86% had the right sign. So rev-vdW-DF2 missed our pass mark (0.2 eV and 25%, with differences under 50% off and 85% right in sign). RPBE met it. Trends between faces are barely tested. No measured case had a halogen, a precursor or a large ligand, or was on Mo or a silicide.", "In all 26 whole reactions that were checked against tabulated enthalpies (of metal halides, carbonyls and RuO₄), all four methods put the way from the gaseous precursor to the film too far uphill, by a mean 1.6 to 1.9 eV a molecule (47% to 57% of the mean size). Their spread doesn't show this error, and how it's shared among the steps is unknown.", "That check is of clean faces. Among spectators only two values were checked, water's binding among O on Ru and CO's barrier to burning among O on Rh (with 0.44 of a layer, against the measured 0.5), and the mean absolute error was 0.18 eV (20% of the mean size) in rev-vdW-DF2, 0.33 (37%) in r²SCAN+rVV10, 0.18 (21%) in optB88-vdW and 0.27 (30%) in RPBE. These are too few for a pass.", "A lower arrangement may exist. A fragment that is no step's reactant has seldom had such a start.", "Of 161 random states and tops on covered faces, a search twice as long from another seed found one lower by over 0.1 eV for 29 (18%), by 1.12 eV at most, and only a higher one for 25. It found one for 1 of the 2 that had none.", "In 14 random cases with no spin in the narrower cells, VASP's r²SCAN+rVV10 gave the saddles' heights over their two ends within 0.008 eV of this program's on average (1.0% of their mean size), and 0.04 eV at worst."], "outcome": "The top is a saddle that was converged on DFT's forces, with a negative curvature along its mode. DFT relaxations from its two sides gave the structures before and after it. Those could stop at 0.05 eV/Å, so either may be a shelf and no true minimum.", "top_above_the_reactants_eV": {"covered": {"rev-vdW-DF2": 1.5, "r²SCAN+rVV10": 1.56, "optB88-vdW": 1.46, "RPBE": 1.74, "range": "0.28 eV, 18% of their mean size (0.10 eV without RPBE)"}, "clean": {"rev-vdW-DF2": 0.48, "r²SCAN+rVV10": 0.46, "optB88-vdW": 0.48, "RPBE": 0.55}}, "top_above_the_products_eV": {"covered": {"rev-vdW-DF2": 1.19, "r²SCAN+rVV10": 1.18, "optB88-vdW": 1.17, "RPBE": 1.4, "range": "0.23 eV, 19% of their mean size (0.02 eV without RPBE)"}, "clean": {"rev-vdW-DF2": 0.61, "r²SCAN+rVV10": 0.61, "optB88-vdW": 0.6, "RPBE": 0.62}}, "reaction_energy_eV": {"covered": {"rev-vdW-DF2": 0.31, "r²SCAN+rVV10": 0.38, "optB88-vdW": 0.29, "RPBE": 0.34, "range": "0.09 eV, 27% of their mean size (0.09 eV without RPBE)", "signs": "agree"}, "clean": {"rev-vdW-DF2": -0.13, "r²SCAN+rVV10": -0.15, "optB88-vdW": -0.12, "RPBE": -0.07}}, "rise_of_the_top_from_the_clean_face_eV": {"r²SCAN+rVV10": 1.34, "optB88-vdW": 1.32, "RPBE": 1.76, "signs": "agree"}, "rates": {"about": "By transition-state theory, at kT/h over the highest in free energy of the top and the two sides, with no tunnelling, diffusion or count of equivalent paths. Where two fragments meet, a constant is per site, and is to be multiplied by both coverages. The adsorbate's atoms vibrate harmonically on a rigid slab, with imaginary modes and those under 50 cm⁻¹ raised to that, which understates the entropy of what is loosely bound. They leave out the layer's own vibrations and the entropy of its arrangements.", "°C": [200, 300, 400], "forward": {"rev-vdW-DF2_zero_point_change_to_the_top_eV": -0.01, "rev-vdW-DF2_prefactor_over_the_top_at_300_°C_per_s": "8.5e+12", "log10_rate_constant_per_s": {"rev-vdW-DF2": [-3.0, -0.2, 1.8], "r²SCAN+rVV10": [-3.5, -0.6, 1.4], "optB88-vdW": [-2.5, 0.2, 2.1], "RPBE": [-5.6, -2.3, 0.0], "range": [3.1, 2.5, 2.1], "range_without_RPBE": [1.0, 0.8, 0.7]}}, "backward": {"rev-vdW-DF2_zero_point_change_to_the_top_eV": -0.01, "rev-vdW-DF2_prefactor_over_the_top_at_300_°C_per_s": "8.9e+12", "log10_rate_constant_per_s": {"rev-vdW-DF2": [0.3, 2.6, 4.1], "r²SCAN+rVV10": [0.5, 2.7, 4.3], "optB88-vdW": [0.6, 2.8, 4.4], "RPBE": [-1.9, 0.7, 2.6], "range": [2.5, 2.1, 1.8], "range_without_RPBE": [0.3, 0.2, 0.3]}}}, "in_rev-vdW-DF2": {"apart": {"Mo(N(CH3)2)*": "Mo to 4 Mo; N to 1 Mo; Mo to a spectator's O", "Mo*": "Mo to 4 Mo; Mo to a spectator's O (×2)", "N(CH3)2*": "H to 1 Mo; N to 2 Mo"}, "along_the_path": {"before": {"eV_against_the_top_on_the_structures_mesh": -0.16, "parting_Mo1–N6_Å": 2.15, "bonded": "Mo to 4 Mo; N to 1 Mo; Mo to a spectator's O"}, "top": {"eV_against_the_top_on_the_structures_mesh": 0.0, "parting_Mo1–N6_Å": 2.53, "bonded": "Mo to 4 Mo; N to 2 Mo; Mo to a spectator's O"}, "after": {"eV_against_the_top_on_the_structures_mesh": -0.29, "parting_Mo1–N6_Å": 3.45, "bonded": "Mo to 4 Mo; N to 2 Mo; Mo to a spectator's O"}}, "at_the_top": {"bonds_to_the_slab_Å": {"Mo1–Mo(s)": [2.48, 2.48, 2.57, 3.05], "N6–Mo(s)": [2.27, 2.47]}, "own_bonds_Å": {"Mo1–N6": 2.53, "C2–N6": 1.48, "N6–C7": 1.48}, "bader_charge_e": 0.19, "bader_charges_e": {"Mo1": 0.56, "C2": 0.28, "N6": -1.08, "C7": 0.28}, "work_function_eV": {"the_layer_alone": 5.94, "with_it": 4.87}, "wavenumbers_cm-1": "132i 101 127 171 173 210 227 231 259 267 345 499 866 993 1055 1084 1098 1169 1375 1400 1411 1428 1435 1447 2836 2898 2929 2957 2979 3044", "to_the_nearest_spectators_Å": ["Mo1–O(l) 2.04", "H4–O(l) 2.30", "H10–O(l) 2.37"], "structure_Å": "Mo1 0.00 0.00 1.67; C2 -2.39 2.09 2.81; H3 -1.90 1.85 3.77; H4 -1.88 2.95 2.38; H5 -3.44 2.37 3.02; N6 -2.35 0.91 1.91; C7 -2.80 -0.25 2.71; H8 -3.84 -0.12 3.05; H9 -2.17 -0.35 3.62; H10 -2.73 -1.20 2.16; Mo(s) -1.32 1.15 -0.09; Mo(s) -0.71 -1.51 -0.16; Mo(s) 1.52 1.11 -0.09; Mo(s) 2.03 -1.47 -0.07; Mo(s) -3.86 1.20 -0.03; O(l) 0.17 1.99 1.22; O(l) -0.87 4.58 1.10; O(l) -3.74 -3.05 1.06"}}, "run_times": ["a search for a fragment's layers with the learned potential PET-MAD (89 atoms): 1,288 s on 16 vCPUs (AMD EPYC).", "anneals by molecular dynamics, and relaxations with a learned potential, and not DFT (76 atoms): 125 s on one shared H100.", "relaxations with a learned potential, and not DFT (76 atoms): 2 s on one shared H100.", "rev-vdW-DF2 relaxation of a slab in our DFT code, 5 runs (76 atoms): 40 to 62 s each on 16 vCPUs (AMD EPYC).", "rev-vdW-DF2 single point on a slab in our DFT code, with a search for lower electronic states, 4 runs (76 to 86 atoms): 20 to 1,349 s each on 16 vCPUs (AMD EPYC, Intel Xeon).", "a search for a fragment's poses with the learned potential PET-MAD (74 atoms): 136 s on 16 vCPUs (AMD EPYC).", "a search for a step's saddles with the learned potential PET-MAD, 2 runs (74 to 86 atoms): 308 to 2,209 s each on 16 vCPUs (AMD EPYC, Intel Xeon).", "a search for a fragment's poses among spectators with the learned potential PET-MAD (86 atoms): 353 s on 16 vCPUs (AMD EPYC).", "rev-vdW-DF2 search for a saddle and its ends in our DFT code, with the learned potential PET-MAD choosing the steps (86 atoms): 805 s on 16 vCPUs (AMD EPYC).", "r²SCAN+rVV10 single point on a slab in our DFT code, with a search for lower electronic states, 2 runs (76 to 86 atoms): 150 to 948 s each on 16 vCPUs (AMD EPYC, Intel Xeon).", "optB88-vdW single point on a slab in our DFT code, with a search for lower electronic states, 2 runs (76 to 86 atoms): 68 to 217 s each on 16 vCPUs (AMD EPYC, Intel Xeon).", "RPBE single point on a slab in our DFT code, with a search for lower electronic states, 2 runs (76 to 86 atoms): 35 to 50 s each on 16 vCPUs (AMD EPYC).", "rev-vdW-DF2 force constants of an adsorbate by finite differences in our DFT code, 2 runs (86 atoms): 750 to 896 s each on 16 vCPUs (AMD EPYC, Intel Xeon)."]}